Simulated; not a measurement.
{"formula": "GaAl3As4", "space_group": "P-43m", "property": "lattice thermal conductivity", "of": {"temperature_K": 300}, "method": {"name": "the phonons' Boltzmann equation with three-phonon, four-phonon and isotope scattering, and wave-like tunnelling between branches, on forces from r²SCAN", "program": "The DFT code, phono3py 4.13 and FourPhonon 1.3, with our own scripts for the force constants", "known_error": "In our test of r²SCAN near 300 K on 44 crystals that are bonded in three dimensions, it lay typically 13% above single crystals' measured values and 50% above polycrystals', and one in ten was off by a factor of 2."}, "notes": ["The conductivity is the ordered model's. Scattering by disorder is left out, so the disordered alloy's may be several times lower, above all where it mixes unlike masses.", "The conductivity is a mean over directions, for the perfect lattice as it is at 0 K, whether or not that survives to this temperature.", "The force constants were fitted to the forces in 78 randomly displaced supercells, with Born charges found by perturbation theory with r²SCAN.", "The strongest bonds set the cubic forces' share, which says little of a loosely held atom.", "The carriers' medians are weighted by the heat that each mode carries, and that of the free path needn't be the product of the other two. These medians follow whichever modes still carry the heat, so more scattering can raise them.", "Branches are counted from the lowest at each wavevector.", "The phonons' mesh has 1,331 wavevectors, and a listed mode's share of the heat is that of all its equivalent wavevectors together. The modes nearest Γ also stand for the longer waves that the mesh misses, so their shares, and those of the lowest frequencies, depend on the mesh.", "Tunnelling between branches is in the conductivity, and is left out of the shares of the heat and of the medians. Tunnelling isn't calculated again for any figure in grains, with one isotope or without four-phonon scattering.", "The grains' walls are taken to scatter every phonon.", "Wavevectors q are in the reciprocal axes of the conventional cell.", "The remaining notes are on the crystal's structure and ground state.", "The gap in r²SCAN is typically 20 to 30% too narrow, by our tests."], "structure": {"cell": {"a": 5.677}, "sites": [["Ga", "1a", 0, 0, 0], ["Al", "3c", 0, 0.5, 0.5], ["As", "4e", 0.2504, 0.2504, 0.2504]], "relaxed_in": "r²SCAN", "starting_structure": "an ordered model of a disordered alloy, made by putting other elements into a structure from the Materials Project or the Crystallography Open Database and relaxing it with the learned potential PET-OMat"}, "values": {"conductivity_W_per_m_K": 48, "isotopically_pure_conductivity_W_per_m_K": 49, "conductivity_in_100_nm_grains_W_per_m_K": 16, "lattice_thermal_diffusivity_mm2_per_s": 30, "isochoric_heat_capacity_MJ_per_m3_K": 1.62, "heat_carriers": {"median_free_path_nm": 300, "median_speed_km_per_s": 2.8, "median_lifetime_ps": 100, "percent_of_heat_capacity_that_carries_half_the_heat": 1.8}, "frequency_below_which_heat_is_carried_cm-1": {"50%": 65, "90%": 122}, "percent_of_heat_by_frequency_cm-1": {"0 to 40": 25, "40 to 60": 23, "60 to 80": 21, "80 to 100": 12, "100 to 120": 8, "120 to 140": 5, "140 to 160": 2, "over 160": 5}, "percent_of_heat_by_branch": {"1": 29, "2": 25, "3": 22, "4": 2, "5": 2, "6": 4, "7 to 24": 16}, "modes_that_carry_the_most_heat": [{"branch": 3, "at": "q = (1/11, 0, 0)", "equivalent_wavevectors": 6, "frequency_cm-1": 28, "speed_km_per_s": 5.3, "lifetime_ps": 510, "percent_of_heat": 5.5}, {"branch": 3, "at": "q = (1/11, 1/11, 0)", "equivalent_wavevectors": 12, "frequency_cm-1": 44, "speed_km_per_s": 5.6, "lifetime_ps": 210, "percent_of_heat": 4.3}, {"branch": 1, "at": "q = (2/11, 1/11, 0)", "equivalent_wavevectors": 24, "frequency_cm-1": 35, "speed_km_per_s": 3.3, "lifetime_ps": 310, "percent_of_heat": 3.5}, {"branch": 1, "at": "q = (1/11, 1/11, 0)", "equivalent_wavevectors": 12, "frequency_cm-1": 20, "speed_km_per_s": 2.6, "lifetime_ps": 570, "percent_of_heat": 2.7}, {"branch": 2, "at": "q = (1/11, 1/11, 0)", "equivalent_wavevectors": 12, "frequency_cm-1": 29, "speed_km_per_s": 3.7, "lifetime_ps": 290, "percent_of_heat": 2.7}, {"branch": 3, "at": "q = (2/11, 1/11, 0)", "equivalent_wavevectors": 24, "frequency_cm-1": 66, "speed_km_per_s": 5.0, "lifetime_ps": 100, "percent_of_heat": 2.6}, {"branch": 1, "at": "q = (2/11, 1/11, 1/11)", "equivalent_wavevectors": 24, "frequency_cm-1": 39, "speed_km_per_s": 3.1, "lifetime_ps": 240, "percent_of_heat": 2.3}, {"branch": 1, "at": "q = (3/11, 2/11, 1/11)", "equivalent_wavevectors": 48, "frequency_cm-1": 54, "speed_km_per_s": 2.5, "lifetime_ps": 170, "percent_of_heat": 1.9}], "heat_capacity_weighted_anharmonic_linewidth_percent_of_frequency": 0.31, "cubic_forces_at_classical_thermal_displacements_percent_of_harmonic": 16, "four_phonon_percent_of_heat_carrying_phonons_scattering": 11, "tunnelling_percent_of_conductivity": 1}, "ground_state": {"method": "r²SCAN", "program": "dft", "energy_above_hull_meV_per_atom": 3, "magnetic_order": "none"}, "notes_on_the_results": {"notes": ["The conductivity would be 14% higher without four-phonon scattering, and unchanged in the relaxation-time approximation.", "Our own correction for the longest sound waves, which phono3py's mesh samples poorly, gives 9% of the conductivity.", "A separate calculation of its harmonic spectrum, by frozen waves, found no imaginary mode at its own wavevectors."]}, "run_times": {"this_property": ["Drawing of randomly displaced supercells: 1 s on 4 vCPUs (AMD EPYC).", "r²SCAN single point, 36 runs: from 6 s (32 atoms, 12 k-points) to 15 s (40 atoms, 16 k-points) on 16 vCPUs, summing to 6.5 min.", "r²SCAN single point, 46 runs: from 10 s (24 atoms, 2×2×2 k-mesh) to 24 s (40 atoms, 6 k-points) on 4 vCPUs (AMD EPYC), summing to 14 min.", "r²SCAN DFPT permittivity and Born charges with their ground state (8 atoms, 5×5×5 k-mesh, 5×5×5 k-mesh for the density and further k-points of its own for the field's response): 31 s on 4 vCPUs (AMD EPYC).", "phono3py and FourPhonon, phonon Boltzmann transport with three-phonon scattering and randomly sampled four-phonon processes, after a fit of force constants to given forces (8 atoms, 1,331 three-phonon q-points): 72 s on 16 vCPUs (Intel Xeon).", "Together these used 3.0 vCPU-hours."]}}